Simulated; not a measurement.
{"formula": "Rb2CaYbSb2", "space_group": "P-4m2", "property": "Mössbauer parameters", "of": {"nucleus": "121Sb"}, "method": {"name": "r²SCAN+rVV10", "program": "dft", "known_error": "In our tests its isomer shifts missed 16 measured ones by 0.5 mm/s on average, and its quadrupole couplings missed 83 measured ones of various elements, three of them Sb's, by 10% in the median."}, "notes": ["The parameters are for atoms at rest. Velocities are for the γ ray of 37.13 keV. The coupling is eQVzz, for the ground level's tabulated quadrupole moment Q of −543 mb (Stone, IAEA, INDC(NDS)-0833, 2021).", "The isomer shift is against InSb, from the density at the nucleus by a straight line that is fitted to the measured shifts of 16 sites. In our tests that line put InSb itself at +0.47 mm/s, and not at zero. How well it ranks similar crystals hasn't been tested.", "Spin–orbit coupling is left out, which can move the gradients at and beside Yb and Sb. In our tests it moved some heavy elements' by next to nothing, and Bi's in Bi₂Se₃ by over half.", "The remaining notes are on the crystal's structure and ground state.", "r²SCAN binds trivalent Yb too weakly, by about 0.6 eV for each Yb atom beyond its usual error, and divalent YbCl₂ by 0.4, in our tests against measurement.", "r²SCAN puts ytterbium's filled 4f states too high, so the real gap may be much wider than r²SCAN's.", "With spin–orbit coupling a gap in r²SCAN+rVV10 is usually too narrow, so it needn't be nearer the real one than the gap without."], "structure": {"cell": {"a": 5.315, "c": 8.468}, "sites": [["Rb", "2g", 0, 0.5, 0.3651], ["Ca", "1a", 0, 0, 0], ["Yb", "1b", 0.5, 0.5, 0], ["Sb", "2g", 0, 0.5, 0.803]], "relaxed_in": "r²SCAN+rVV10", "starting_structure": "a calculated one from the Open Quantum Materials Database"}, "values": {"sites": {"Sb": {"isomer_shift_mm_per_s": 1.35, "quadrupole_coupling_mm_per_s": -1.92, "Vzz_1e21_V_per_m2": 4.38, "asymmetry": 0.05, "Vzz_axis": "along c"}}}, "ground_state": {"method": "r²SCAN+rVV10", "program": "dft", "energy_above_hull_meV_per_atom": 2, "magnetic_order": "none"}, "notes_on_the_results": {"notes": ["By Löwdin's projections, Sb's valence shell holds 1.57 s and 4.34 p electrons, of which the p orbital along the axis of Vzz holds 1.43 electrons, and the two across it 1.46 each on average. These counts move charge from anions to cations, so they compare only between sites with like neighbours, and to about 0.03 electron. In our tests an imbalance of under 0.2 electron followed the gradient poorly. In a few test crystals an s electron was worth about −19 mm/s of shift, and a p electron +1.", "The remaining notes are on the crystal's structure and ground state.", "Spin–orbit coupling takes the ground state's density of states at the Fermi level from 0.00 to 2.51 per eV per atom."]}, "run_times": {"this_property": ["r²SCAN+rVV10 single point with electric field gradients (6 atoms, 150 k-points): 15 s on 4 vCPUs (AMD EPYC).", "r²SCAN+rVV10 single point (6 atoms, 150 k-points): 29 s on 4 vCPUs (AMD EPYC).", "Together these used 2.9 vCPU-minutes."]}}